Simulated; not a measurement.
{"formula": "LaMnInS3", "space_group": "Pnma", "property": "magnetic ordering temperature, exchange couplings and magnons", "method": {"name": "r²SCAN linear response, with a classical Monte Carlo", "program": "The DFT code and UppASD 6.0.2", "known_error": "On insulators it came within a fifth of the measured ordering temperature for 10 of 16 in our first test, but within a quarter for only 3 of 11 in a second, where it gave 0.5 to 5 times the measured one."}, "notes": ["These values belong to the calculated collinear order, which may well not be the real one, and another order would have others.", "The spins are turned slightly, with all the electrons free to relax, and the energy is mapped on E = −Σ J e·e over pairs of unit vectors, so a positive J favours parallel spins.", "The response is on a k-mesh of 16 points, with 492 empty bands and a smearing of 0.05 eV.", "The model leaves out anisotropy, which can hold a collinear order against a small gain.", "The Curie–Weiss temperature is much rougher than an ordering temperature, and can have the wrong sign where couplings compete.", "A coupling's neighbours are the number of such pairs that an atom of its first site has, on average.", "With the same couplings, quantum spins S would have mean-field and Curie–Weiss temperatures (S + 1)/S times as large as these classical ones.", "For Cr, Mn, Fe and Ni, r²SCAN's couplings are about 1.1 to 1.7 times too strong (judging by Alaei et al., arXiv:2504.15764). Classical spins order too low, which partly hides that in the temperature.", "The remaining notes are on the crystal's structure and ground state.", "r²SCAN can choose the wrong magnetic order, or give one to a crystal that really has none."], "caution": "Some of these results are doubtful; see the notes after them.", "structure": {"cell": {"a": 11.667, "b": 4.254, "c": 11.91}, "sites": [["La", "4c", 0.0115, 0.25, 0.1728], ["Mn", "4c", 0.2578, 0.25, 0.8119], ["In", "4c", 0.161, 0.25, 0.525], ["S", "4c", 0.1076, 0.25, 0.9451], ["S", "4c", 0.2713, 0.25, 0.2135], ["S", "4c", 0.4596, 0.25, 0.8388]], "relaxed_in": "r²SCAN", "starting_structure": "a calculated one from the Open Quantum Materials Database"}, "values": {"neel_temperature_K": null, "mean_field_temperature_K": null, "curie_weiss_temperature_K": -348, "model_keeps_the_order": false, "magnon_bandwidth_meV": null, "mean_spins_with_what_they_induce_μB": {"Mn": 4.89}, "chief_couplings": [{"pair": "Mn–Mn", "distance_Å": 4.25, "neighbours": 2, "spins": "opposed", "J_meV": -30.7}, {"pair": "Mn–Mn", "distance_Å": 6.02, "neighbours": 2, "spins": "opposed", "J_meV": -1.9}, {"pair": "Mn–Mn", "distance_Å": 7.37, "neighbours": 4, "spins": "parallel", "J_meV": -0.9}, {"pair": "Mn–Mn", "distance_Å": 7.52, "neighbours": 2, "spins": "half opposed", "J_meV": -5.7}, {"pair": "Mn–Mn", "distance_Å": 7.8, "neighbours": 2, "spins": "half opposed", "J_meV": -1.3}, {"pair": "Mn–Mn", "distance_Å": 8.73, "neighbours": 4, "spins": "half opposed", "J_meV": -1.5}]}, "ground_state": {"method": "r²SCAN", "program": "dft", "energy_above_hull_meV_per_atom": 68, "magnetic_order": "antiferromagnetic"}, "notes_on_the_results": {"notes": ["In this calculation it is an insulator.", "All of one atom's couplings add up to: Mn +63.1 meV. In such a sum each counts as positive where it favours this order. The model fades them out between 7 and 14 Å, and each sum is of the faded ones, though the chief couplings are given whole. Pairs that the crystal's symmetry relates have different couplings in this order, which no Heisenberg model on a rigid lattice would give. One cause may be that the order strains the cell, so that the pairs' lengths differ from those listed by up to 0.02 Å. The couplings are therefore averaged, and then add up to: Mn +61.4 meV. In the model, parallel spins lie 76 meV per spin above this order, with the structure held.", "Cooled in UppASD, the model ends in a spiral or canted state, 0.75 meV per spin below this order. That gain is 2.4% of the cooled state's energy. In that state the Mn–Mn pairs at 7.52 Å that are parallel in this order have a mean cosine of −0.11, and the Mn–Mn pairs at 7.52 Å that are opposed in this order have a mean cosine of −0.13. That is for the averaged couplings. With those that were calculated, a small turn lowers this order's energy.", "In a classical Monte Carlo (UppASD) the cooled state orders at 45 K, against 243 K in mean field. Since that state isn't the collinear order that was calculated, neither of its temperatures is given as a value. Couplings from small turns may not hold so far from the calculated order, so they suggest only that turning some spins would lower it. In two directions or three the order has next to no stiffness against a slow twist, since its couplings are weak there, or cancel. The Monte Carlo's figure then rests on what little holds the order together, and on the shape of the sample that was simulated, so it isn't given as a value. Whether and where the real crystal orders would also depend on quantum fluctuations and on the anisotropy, which is left out.", "The remaining notes are on the crystal's structure and ground state.", "In its magnetic order, a distortion shifts atoms by up to 0.03 Å, which is averaged out in the structure that is given.", "Without a U, the gap in r²SCAN of a compound with moments on an open d shell can be several times too narrow."]}, "run_times": {"this_property": ["r²SCAN single point (48 atoms, 16 k-points, spin-polarised, light settings): 19 s on 16 vCPUs (AMD EPYC).", "r²SCAN single point with exchange couplings (48 atoms, 16 k-points, spin-polarised): 12 min on 32 vCPUs (AMD EPYC).", "UppASD, classical Heisenberg Monte Carlo temperature scan with the model's ground state (8 spins and 296 couplings per cell, supercells of some thousands of spins): 63 s on 16 vCPUs (AMD EPYC).", "Together these used 7.0 vCPU-hours."]}}